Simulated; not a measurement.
{"formula": "Nb3Mn8Ir", "space_group": "P3m1", "property": "orbital make-up of the electronic states", "method": {"name": "r²SCAN, with Löwdin's projections of the states", "program": "our DFT code", "known_error": "In our tests on 61 crystals, our DFT code and VASP agreed within 0.05 eV on a centre and 1 point on a share nine times in ten, but another choice of orbitals often changes a share by 10 to 60% of itself, and typically moves a centre by 0.1 eV, or by 0.3 for an early metal's d and 0.7 for a metal's p."}, "notes": ["Our DFT code projects the states on free atoms' orbitals, made orthogonal by Löwdin's method, and our own script averages over energy, so counts and shares are approximate.", "A shell's centre is the mean energy of the middle 80% of its filled states, over all its element's atoms, and its marks are the means around their 10% and 90% points. Its count includes its share of the bonds, so a formally empty shell has one too.", "Energies are from the Fermi level, and states are counted down to −12 eV, or −17 for Nb 4d. A shell may have gaps between its marks, so its centre is a mean and needn't be a level. Weight in a distant band can pull a mark far out, and the centre too.", "Densities of states are of both spins, and are converged to about 5%, except beside narrow peaks and in dips. Those at the Fermi level are averaged over about 0.1 eV, so beside a steep edge they take in its tail.", "The rest of the states lies in shells that aren't named, such as most elements' outer s, or in no orbital, as between the atoms. Most metals' empty p shells aren't projected on, so their neighbours' counts and shares take in part of that weight.", "These states are calculated without spin–orbit coupling, which would split Ir 5d.", "The remaining notes are on the crystal's structure and ground state.", "A non-collinear magnetic order, of which none was calculated, may be lower.", "r²SCAN can give a metal moments that are too large, or that the real one lacks, and can choose the wrong order.", "r²SCAN's large moments on Mn made several metals' volumes over 5% too large in our tests."], "caution": "The crystal's structure or ground state is in some doubt; see the notes after the results.", "structure": {"cell": {"a": 4.988, "c": 7.952}, "sites": [["Nb", "1a", 0, 0, 0], ["Nb", "1a", 0, 0, 0.3598], ["Nb", "1b", "1/3", "2/3", 0.5118], ["Mn", "1c", "2/3", "1/3", 0.434], ["Mn", "1c", "2/3", "1/3", 0.9346], ["Mn", "3d", 0.4941, 0.5059, 0.183], ["Mn", "3d", 0.839, 0.161, 0.6871], ["Ir", "1b", "1/3", "2/3", 0.8697]], "relaxed_in": "r²SCAN", "starting_structure": "a calculated one from the Alexandria database"}, "values": {"filled_shells": {"Nb 4d": {"electrons_per_atom": 4.4, "centre_eV": -2.17, "lower_mark_eV": -4.7, "upper_mark_eV": -0.5}, "Mn 3d": {"electrons_per_atom": 5.7, "centre_eV": -2.99, "lower_mark_eV": -4.5, "upper_mark_eV": -1.0}, "Ir 5d": {"electrons_per_atom": 8.0, "centre_eV": -3.1, "lower_mark_eV": -4.8, "upper_mark_eV": -1.2}}, "states_at_the_fermi_level_per_eV_per_atom": 0.71, "mean_states_per_eV_per_atom_in_ranges_from_the_fermi_level": {"−1.5 to 0 eV": 0.91, "−0.3 to 0 eV": 0.62, "0 to 0.3 eV": 0.77, "0 to 1.5 eV": 1.06}, "shares_at_the_fermi_level_percent": {"Mn 3d": 54, "Nb 4d": 29, "Ir 5d": 7, "the rest": 11}, "states_at_the_fermi_level_per_eV_per_atom_of_its_element": {"Nb 4d": 0.83, "Mn 3d": 0.57, "Ir 5d": 0.58}}, "ground_state": {"method": "r²SCAN", "program": "our DFT code", "energy_above_hull_meV_per_atom": 68, "magnetic_order": "antiferromagnetic"}, "notes_on_the_results": {"notes": ["Within 1.5 eV of the Fermi level the density of states, per eV and atom and averaged over about 0.1 eV, is highest (1.32) at +0.50 eV. Within 1.5 eV of the Fermi level it is lowest (0.61) at −0.15 eV.", "The remaining notes are on the crystal's structure and ground state.", "In its magnetic order, a distortion strains the crystal by up to 1.2% and shifts atoms by up to 0.08 Å, which is averaged out in the structure that is given."]}, "run_times": {"this_property": ["Our DFT code, r²SCAN single point with density of states (24 atoms, 140 k-points, 936-point k-mesh for the density of states, spin-polarised): 19 min on 16 vCPUs (AMD EPYC)."]}}